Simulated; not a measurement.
{"formula": "C21H16Cl2O", "space_group": "P-1", "property": "relaxed structure and formation energy", "method": {"name": "r²SCAN+rVV10", "program": "dft", "known_error": "On molecular and organic crystals with hydrogen in our tests, none with a Hubbard U, it put 14 formation energies 0.1 eV per atom below their measured enthalpies, and made volumes 5% too small, on average. Its competing phases and elements may have used any of our builds. Put on one zero, their energies agreed within 0.13 meV per atom in nine of ten, but about one magnetic run in fifty ended in another state."}, "notes": ["The hull is built from a list of measured and predicted phases of these elements, in the same method. Most of those were relaxed by a learned potential and then loosely by DFT, which in a few left the potential's cell as it was.", "The formation energy leaves out zero-point energy, which matters with so much hydrogen.", "The cohesive energy is relative to free atoms, and not to free molecules.", "An organic compound can lie far above the hull and still keep, since its bonds change only over high barriers.", "The groups are judged by their atoms' distances, and leave out bonds to metals.", "A label such as C1 counts that element's sites, in the structure's order.", "The formation energy is relative to graphite, H₂ molecules, O₂ molecules and Cl₂ molecules.", "Our list of phases has no other structure of this formula, so none was compared."], "caution": "Some of these results are doubtful; see the notes after them.", "structure": {"cell": {"a": 7.336, "b": 8.069, "c": 15.334, "alpha": 96.57, "beta": 101.53, "gamma": 105.51}, "sites": [["C", "2i", 0.0313, 0.3946, 0.1393], ["C", "2i", 0.034, 0.5256, 0.7934], ["C", "2i", 0.0917, 0.668, 0.9464], ["C", "2i", 0.2208, 0.88, 0.558], ["C", "2i", 0.2193, 0.5018, 0.812], ["C", "2i", 0.2286, 0.6994, 0.5663], ["C", "2i", 0.2366, 0.6388, 0.6454], ["C", "2i", 0.2334, 0.588, 0.4852], ["C", "2i", 0.2534, 0.4145, 0.4934], ["C", "2i", 0.2509, 0.2989, 0.4096], ["C", "2i", 0.2637, 0.4714, 0.6552], ["C", "2i", 0.2756, 0.6445, 0.9672], ["C", "2i", 0.2722, 0.364, 0.5754], ["C", "2i", 0.286, 0.4193, 0.7392], ["C", "2i", 0.3088, 0.1603, 0.8115], ["C", "2i", 0.3367, 0.5584, 0.9003], ["C", "2i", 0.3775, 0.2829, 0.7585], ["C", "2i", 0.3954, 0.0302, 0.8282], ["C", "2i", 0.3719, 0.8549, 0.2585], ["C", "2i", 0.4453, 0.976, 0.2073], ["C", "2i", 0.4606, 0.7266, 0.2752], ["H", "2i", 0.0597, 0.5219, 0.2742], ["H", "2i", 0.1, 0.8769, 0.5024], ["H", "2i", 0.1141, 0.2741, 0.3589], ["H", "2i", 0.177, 0.3819, 0.1531], ["H", "2i", 0.1838, 0.1651, 0.8382], ["H", "2i", 0.2057, 0.9476, 0.6207], ["H", "2i", 0.2356, 0.7238, 0.7053], ["H", "2i", 0.2473, 0.8598, 0.2853], ["H", "2i", 0.2687, 0.174, 0.424], ["H", "2i", 0.2849, 0.2345, 0.5804], ["H", "2i", 0.354, 0.956, 0.5421], ["H", "2i", 0.3407, 0.9343, 0.8681], ["H", "2i", 0.369, 0.6942, 0.0346], ["H", "2i", 0.3673, 0.361, 0.3787], ["H", "2i", 0.4012, 0.6322, 0.3147], ["H", "2i", 0.4806, 0.541, 0.9159], ["O", "2i", 0.2214, 0.6403, 0.4116], ["Cl", "2i", 0.0147, 0.7788, 0.0283], ["Cl", "2i", 0.334, 0.1363, 0.187]], "relaxed_in": "r²SCAN+rVV10", "before_relaxation": {"source": "a measured one from the Crystallography Open Database", "space_group": "P-1", "cell": {"a": 7.514, "b": 8.131, "c": 15.238, "alpha": 97.03, "beta": 101.48, "gamma": 104.05}, "sites": [["C", "2i", 0.0271, 0.3889, 0.1359], ["C", "2i", 0.0364, 0.53, 0.7962], ["C", "2i", 0.0913, 0.6712, 0.9494], ["C", "2i", 0.2137, 0.8749, 0.5551], ["C", "2i", 0.2175, 0.507, 0.8136], ["C", "2i", 0.225, 0.6959, 0.5647], ["C", "2i", 0.2316, 0.6379, 0.6439], ["C", "2i", 0.2354, 0.5848, 0.4834], ["C", "2i", 0.2585, 0.4127, 0.4929], ["C", "2i", 0.2598, 0.2969, 0.4088], ["C", "2i", 0.263, 0.4722, 0.6556], ["C", "2i", 0.2715, 0.6481, 0.9696], ["C", "2i", 0.2761, 0.3652, 0.5752], ["C", "2i", 0.2828, 0.422, 0.7393], ["C", "2i", 0.2971, 0.1599, 0.8091], ["C", "2i", 0.3317, 0.5634, 0.9016], ["C", "2i", 0.3712, 0.2829, 0.7596], ["C", "2i", 0.3808, 0.0299, 0.8274], ["C", "2i", 0.3809, 0.8556, 0.2513], ["C", "2i", 0.4591, 0.9767, 0.2035], ["C", "2i", 0.4653, 0.7264, 0.2692], ["H", "2i", 0.0443, 0.5106, 0.263], ["H", "2i", 0.1031, 0.8687, 0.5068], ["H", "2i", 0.1375, 0.2712, 0.3651], ["H", "2i", 0.1511, 0.375, 0.1481], ["H", "2i", 0.188, 0.1659, 0.8305], ["H", "2i", 0.2023, 0.9347, 0.6127], ["H", "2i", 0.215, 0.7086, 0.6944], ["H", "2i", 0.2705, 0.8613, 0.2715], ["H", "2i", 0.2824, 0.1893, 0.4247], ["H", "2i", 0.2981, 0.2563, 0.5807], ["H", "2i", 0.3283, 0.9382, 0.5394], ["H", "2i", 0.3292, 0.9463, 0.8606], ["H", "2i", 0.3516, 0.6897, 0.0288], ["H", "2i", 0.3602, 0.3542, 0.3816], ["H", "2i", 0.4114, 0.6423, 0.3016], ["H", "2i", 0.4528, 0.5433, 0.9151], ["O", "2i", 0.2262, 0.6348, 0.4099], ["Cl", "2i", 0.0135, 0.7797, 0.0329], ["Cl", "2i", 0.3513, 0.1383, 0.1816]]}}, "values": {"formation_energy_eV_per_atom": -0.058, "energy_above_hull_meV_per_atom": 191, "cohesive_energy_eV_per_atom": 5.18, "band_gap_eV": 1.66, "gap_is_direct": false, "least_direct_gap_eV": 1.71, "density_g_per_cm3": 1.4, "volume_Å3_per_atom": 10.54, "magnetic_order": "none", "covalent_groups_of_non_metals_per_formula_unit": {"C21H16Cl2O": 1}, "dimensions_of_bonding": 0, "is_polar": false, "nearest_neighbours_Å": {"C–H": 1.08, "C–O": 1.24, "C–C": 1.36, "C–Cl": 1.73}, "neighbours": {"C1, C2, C7, C12, C13, C15, C16, C18, C19 and C21": "1 H at 1.08 to 1.09 Å and 2 C at 1.36 to 1.44 Å (C–C–C 119 to 123°)", "C3 and C20": "2 C at 1.39 Å (121° apart) and 1 Cl at 1.73 Å", "C4 and C10": "3 H at 1.09 to 1.10 Å and 1 C at 1.49 Å", "C5, C6, C9, C11, C14 and C17": "3 C at 1.36 to 1.49 Å", "C8": "1 O at 1.24 Å and 2 C at 1.46 Å", "H1, H2, H3, H4, H5, H6, H7, H8, H9, H10, H11, H12, H13, H14, H15 and H16": "1 C at 1.08 to 1.10 Å", "O": "1 C at 1.24 Å", "Cl1 and Cl2": "1 C at 1.73 Å"}, "lowest_mixture_of_other_formulas": [{"formula": "C", "share_of_atoms": 0.45}, {"formula": "CH4", "space_group": "I-43m", "share_of_atoms": 0.375, "formation_energy_eV_per_atom": -0.258, "structure_is_from": "the Materials Project"}, {"formula": "(H3O)Cl", "space_group": "R3m", "share_of_atoms": 0.125, "formation_energy_eV_per_atom": -0.969, "structure_is_from": "the Materials Project"}, {"formula": "HCl", "space_group": "Cmc2_1", "share_of_atoms": 0.05, "formation_energy_eV_per_atom": -0.632, "structure_is_from": "the Materials Project"}], "energy_above_that_mixture_meV_per_atom": 191}, "measured": ["Measured at 100 K: a = 7.514 Å, b = 8.131 Å, c = 15.238 Å, α = 97.03°, β = 101.48° and γ = 104.05° (Nath and Nangia, Crystal Growth & Design, 2012; COD 4506871). The relaxed volume is 3.1% smaller. In the measured cell, the relaxed fractional coordinates put every atom but H within 0.17 Å of its measured place, and every H within 0.30 Å. A measured place of H is often rough, above all where it was found with X-rays, which hardly see H and put it too near the atom that it is bonded to."], "notes_on_the_results": {"notes": ["DFT reaches this structure both by itself and after a learned potential has taken the relaxation's first steps. No distortion of lower symmetry was looked for, except any that an order of spins or orbitals brings, so the crystal may be unstable against one.", "The strongest bonds, judged by their lengths, form separate C₂₁H₁₆OCl₂ groups, and the shortest contact between those is H–O at 2.17 Å. Between atoms other than H it is C–O at 3.01 Å.", "No moments survive from a start with parallel spins.", "The band gap is indirect, from the zone-boundary point k = (0, 0.5, 0) to the zone-boundary point k = (0.5, 0, 0). The least direct gap lies at Γ. Here k is in the reciprocal axes of the conventional cell.", "In our tests on crystals of molecules, so narrow a gap in r²SCAN+rVV10 was typically 25 to 40% narrower than HSE06's, which may itself be too narrow."]}, "run_times": {"relaxation_and_ground_state": ["The learned potential PET-MAD, first guess at the structure, which DFT may not use (80 atoms): 45 s on 4 vCPUs (Intel Xeon).", "r²SCAN+rVV10 single point, 2 runs (80 atoms, 18 k-points, spin-polarised): 31 to 33 s each on 16 vCPUs (Intel Xeon).", "r²SCAN+rVV10 relaxation, 5 runs (80 atoms): from 16 s (18 k-points, 2 steps) to 75 s (18 k-points, 12 steps) on 16 vCPUs (Intel Xeon), summing to 3.3 min.", "r²SCAN+rVV10 single point with band energies, 3 runs (80 atoms, 18 k-points): from 29 s (bands at 30 k-points) to 74 s (bands at 90 k-points) on 16 vCPUs (Intel Xeon), summing to 2.2 min.", "Together these used 1.8 vCPU-hours."]}}